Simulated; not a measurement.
{"formula": "V2O5", "space_group": "Pmmn", "property": "point defect", "of": {"defect": "F on O's site", "site": ["O", "4e", 0.25, 0.1032, 0.4852]}, "method": {"name": "HSE06 supercell at one k-point, with the atoms relaxed from where r²SCAN+rVV10 left them after a search in PBEsol, and corrected for its size, with r²SCAN+rVV10's changes of energy in a larger supercell of 224 atoms", "program": "VASP 6.6.1, with our DFT code for the band gap and the permittivities, and pydefect 0.10.1 for the correction", "known_error": "Twenty donors' levels were 0.13 eV from measured ones on average, but the eight deeper than 0.1 eV were 0.3 off and the worst 1.2; those tests had no larger supercell and no relaxation in the hybrid."}, "notes": ["Only the nearest neighbours are listed, so longer bonds may be left out. An element's sites are numbered in the order in which the structure lists them.", "In such a compound of V, HSE06's gap may be too wide as well as too narrow, and the levels' depths err with it.", "The remaining notes are on the crystal's structure and ground state.", "A real form can lie above another if it is made at high pressure or temperature. DFT can also misrank two forms, as r²SCAN puts rutile above anatase, and hcp Co above bcc.", "In our tests on thirteen oxides of pentavalent V, the gap in r²SCAN was from 13% narrower than the measured one to 30% wider, and more often wider."], "caution": "Some of these results are doubtful; see the notes after them.", "structure": {"origin_choice": 2, "cell": {"a": 3.535, "b": 11.564, "c": 4.222}, "sites": [["V", "4e", 0.25, 0.1018, 0.1118], ["O", "2a", 0.25, 0.25, 1.0064], ["O", "4e", 0.25, 0.1032, 0.4852], ["O", "4e", 0.25, 0.5687, 0.9962]], "relaxed_in": "r²SCAN+rVV10", "starting_structure": "a calculated one from the Materials Project"}, "values": {"host_band_gap_eV": 3.37, "stable_charges": [1, 0], "transition_levels": [{"charges": "+1/0", "above_valence_band_eV": 2.13, "below_conduction_band_eV": 1.24}], "capture_of_a_carrier": {"charge_before": 0, "captures": "hole", "zero_phonon_line_eV": 2.13, "relaxation_energy_eV": 0.88, "mean_phonon_energy_meV": 96, "huang_rhys_factor": 9.2, "classical_barrier_to_nonradiative_capture_eV": 0.45, "emission_peak_if_radiative_eV": 1.26, "emission_width_at_300_K_eV": 0.7}}, "ground_state": {"method": "r²SCAN+rVV10", "program": "our DFT code", "energy_above_hull_meV_per_atom": 13, "magnetic_order": "none"}, "notes_on_the_results": {"notes": ["Charges from +1 to −1 were calculated, in a supercell of 112 atoms whose images lie 11.0 Å apart. There, at one mean-value k-point, away from Γ, VASP relaxed 30 defect structures with PBEsol, and then, with r²SCAN+rVV10, the best at each charge that the defect held. A relaxation stops, often at its first step in the second functional, once it is predicted to gain under 4 meV more in the first or 8 meV in the second, and that gain is counted. One that runs out of steps may have up to 50 meV left. The size correction (after Kumagai and Oba) uses a static permittivity of 5 to 27 by axis. Each of three sites of O had its own search through the charges. The numbers here are for the site O2, on which the defect costs least in r²SCAN+rVV10, to within 0.05 eV, at a charge of 0.", "VASP then relaxed the perfect cell and two of the defect's structures in HSE06, on the same lattice but without dispersion forces. The perfect cell's atoms moved by up to 0.03 Å, which gained 0.61 eV, and the defect's structures were given the same moves beforehand. The valence-band top is the perfect cell's highest level, moved by r²SCAN's step from its k-point to the true top. The gap of 3.37 eV is HSE06's by our DFT code on r²SCAN's structure, plus the 0.11 eV by which relaxing widened it at the cell's k-point.", "With r²SCAN+rVV10, VASP also relaxed the states that are stable or nearly so in a larger supercell, of 224 atoms whose images lie 14.3 Å apart, and corrected them likewise. That changed their energies by +0.01 eV at +1 and −0.02 eV at 0. HSE06 wasn't run in that cell, and its energies at those charges are given the same changes.", "As the Fermi level rises through the gap, the defect's charge goes from +1 to 0. (+1/0) lies 2.13 eV above the valence-band top and 1.24 eV below the conduction-band bottom. No negative state was found to be stable in the gap.", "Counting from the valence-band top, the study from r²SCAN+rVV10's energies, in HSE06's gap of 3.26 eV on r²SCAN's structure, has (+1/0) at 2.41 eV.", "At a charge of +1, it has 1 V at 1.74 Å, where O had 1 V at 1.55 Å. At a charge of 0, with one unpaired electron and 84% of the atoms' spin on one V, it has 1 V at 1.79 Å, where O had 1 V at 1.55 Å.", "The defect's own relaxation in HSE06 gained 0.03 eV at +1 and 0.29 eV at 0.", "At a charge of 0 the defect can capture a hole from the valence-band top, which frees 2.13 eV. The atoms then move, by 1.5 amu^½ Å in mass-weighted distance, and give 0.88 eV to phonons, so the emission peaks at 1.26 eV. Of that relaxation, 0.23 eV is the correction for the cell's size, mostly for the ions' polarisation beyond it. The motion and its forces are only those within the cell. By the forces that set off that motion, the phonons' mean energy is 96 meV, and so the Huang–Rhys factor is 9.2. That makes the band 0.68 eV wide at half its height in the cold, and 0.70 eV at 300 K. The two states' parabolas cross 0.45 eV up, which is the classical barrier to capture without light. Any error in HSE06's gap passes into these energies. Stiff modes rule the phonons' mean energy, so the Huang–Rhys factor is a lower bound. In our one test, HSE06 put the emission of C in GaN 0.6 eV too low.", "At a charge of −1 the extra electrons spread widely from each of the search's usual starting structures that settled in PBEsol, whose conduction band lies too low. So three distorted starting structures were relaxed again at a k-point where that band lies 0.09 eV higher. None gave a settled structure with those electrons localised in the gap. A DX centre isn't ruled out.", "The levels on the other sites are only for information, and are from r²SCAN+rVV10's energies in the first supercell, counted from HSE06's valence-band top. On O1 it costs 0.12 eV more in mid-gap, and has (+1/0) at 2.39 eV. On O3 it costs 0.17 eV more in mid-gap, and has (+1/0) at 2.73 eV.", "The remaining notes are on the crystal's structure and ground state.", "The crystal's relaxation moved far from the starting structure.", "The crystal lies 13 meV per atom above another structure of this formula, one from our own calculations in space group P4/n."]}, "run_times": {"this_property": ["Our DFT code, r²SCAN single point, 2 runs (14 atoms): 8 s (48 k-points) and 14 s (224 k-points) on 4 vCPUs (AMD EPYC).", "Our DFT code, r²SCAN single point with band energies (14 atoms, 48 k-points, bands at 97 k-points): 6 s on 16 vCPUs (AMD EPYC).", "Our DFT code, r²SCAN single point with band energies, 3 runs (14 atoms): from 8 s (48 k-points, bands at 8 k-points) to 13 s (120 k-points, bands at 4 k-points) on 4 vCPUs (AMD EPYC), summing to 31 s.", "Our DFT code, HSE06 single point with band energies (14 atoms, 64 k-points, bands at 3 k-points): 50 s on 16 vCPUs (AMD EPYC).", "Our DFT code, r²SCAN DFPT Γ-point phonons, permittivity and Born charges with their ground state (14 atoms, 100 k-points, further k-points of its own for the field's response): 26 s on 16 vCPUs (AMD EPYC).", "pydefect, finite-size charge corrections, 38 runs: 2 to 5 s each on 4 vCPUs, summing to 2.0 min.", "Its runs, timed or not, include those on the perfect crystal, and the semilocal search for the defect's structures."]}}